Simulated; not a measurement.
{"formula": "Y(BH4)3", "space_group": "Fm-3c", "property": "point defect", "of": {"defect": "Mg on Y's site"}, "method": {"name": "DD-RSH-CAM supercell at one k-point, with the atoms held where r²SCAN left them after a search in PBEsol, and corrected for its size", "program": "VASP 6.6.1, with our DFT code for the band gap and the permittivities, and pydefect 0.10.1 for the correction", "known_error": "Four deep acceptors' levels were 0.4 to 1.2 eV deeper than measured."}, "notes": ["Charges from +1 to −1 were calculated, in a supercell of 128 atoms whose images lie 11.0 Å apart. There, at one mean-value k-point, away from Γ, VASP relaxed ten defect structures with PBEsol, and then, with r²SCAN, the best at each charge that the defect held. A relaxation stops, often at its first step in the second functional, once it is predicted to gain under 4 meV more in the first or 8 meV in the second, and that gain is counted. One that runs out of steps may have up to 50 meV left. The size correction (after Kumagai and Oba) uses a static permittivity of 5.0.", "This Mg has no valence electron left to give once the defect's charge is −1, so at +1 the further holes are on the host's atoms. Only the nearest neighbours are listed, so longer bonds may be left out.", "The remaining notes are on the crystal's structure and ground state.", "The gap in r²SCAN is typically 20 to 30% too narrow, by our tests."], "caution": "Some of these results are doubtful; see the notes after them.", "structure": {"cell": {"a": 10.993}, "sites": [["Y", "8b", 0, 0, 0], ["B", "24c", 0.25, 0, 0], ["H", "96i", 0, 0.0927, 0.1886]], "relaxed_in": "r²SCAN", "starting_structure": "a calculated one from the Open Quantum Materials Database"}, "values": {"host_band_gap_eV": 8.17, "stable_charges": [1, -1], "transition_levels": [{"charges": "+1/-1", "above_valence_band_eV": 4.75, "below_conduction_band_eV": 3.41}]}, "ground_state": {"method": "r²SCAN", "program": "our DFT code", "energy_above_hull_meV_per_atom": 0, "magnetic_order": "none"}, "notes_on_the_results": {"notes": ["VASP then ran DD-RSH-CAM on three of the defect's structures and on the perfect cell, with the atoms held. Those are the states that were stable in r²SCAN or might become so, and the hybrid hasn't tested any other charge. The valence-band top is the perfect cell's highest level, moved by r²SCAN's step from its k-point to the true top, and the gap of 8.2 eV is DD-RSH-CAM's by our DFT code. DD-RSH-CAM's share of exact exchange falls from 100% at short range to 37% at long range, which is the inverse of the crystal's electronic permittivity, and is half way between at 0.4 Å.", "As the Fermi level rises through the gap, the defect's charge goes from +1 to −1. (+1/−1) lies 4.75 eV above the valence-band top and 3.41 eV below the conduction-band bottom. It takes more than one electron at once (negative U), and there the charge 0 lies 1.48 eV higher.", "Counting from the valence-band top, the study from r²SCAN's energies, in HSE06's gap of 5.9 eV, has (+1/−1) at 3.28 eV. That puts (+1/−1) 2.62 eV below HSE06's conduction-band bottom.", "At a charge of −1, it has 12 H at 2.30 to 2.35 Å and 6 B at 2.74 Å, where Y had 12 H at 2.31 Å and 6 B at 2.75 Å. At a charge of +1, it has 9 H at 1.98 to 2.35 Å and 3 B at 2.36 to 2.41 Å, where Y had 12 H at 2.31 Å and 6 B at 2.75 Å (of which 3 B are now 2.95 to 3.25 Å away and 3 H are now 3.25 to 3.52 Å away), and lies 0.7 Å off the site, and one H atom has moved 4.2 Å off its site, and two H have formed a bond of 0.86 Å.", "At a charge of +1, DD-RSH-CAM leaves a force of 0.9 eV/Å, net of any in the perfect cell, on an atom, so that state might gain up to some tenths of an eV by relaxing."]}, "run_times": {"this_property": ["Our DFT code, r²SCAN DFPT permittivity and Born charges with their ground state (32 atoms, 3×3×3 k-mesh, further k-points of its own for the field's response): 10 s on 16 vCPUs (AMD EPYC).", "Our DFT code, RPA@r²SCAN dielectric matrix at one q-point with its ground state (32 atoms, 1 k-point, 1,385 empty bands, 150 eV screening cutoff): 11 s on 16 vCPUs (AMD EPYC).", "Our DFT code, DD-RSH-CAM single point (32 atoms, 16 k-points): 11 s on 16 vCPUs (AMD EPYC).", "Our DFT code, r²SCAN single point (32 atoms, 3×3×3 k-mesh): 4 s on 4 vCPUs (AMD EPYC).", "Our DFT code, HSE06 single point (32 atoms, 16 k-points): 14 s on 16 vCPUs (Intel Xeon).", "Our DFT code, r²SCAN single point with band energies (32 atoms, 4×4×4 k-mesh, bands at 4 k-points): 4 s on 4 vCPUs (AMD EPYC).", "Our DFT code, r²SCAN DFPT Γ-point phonons, permittivity and Born charges with their ground state (32 atoms, 3×3×3 k-mesh, further k-points of its own for the field's response): 15 s on 16 vCPUs (AMD EPYC).", "pydefect, finite-size charge corrections, 12 runs: 2 to 4 s each on 4 vCPUs (AMD EPYC), summing to 29 s.", "Its runs, timed or not, include those on the perfect crystal, and the semilocal search for the defect's structures."]}}